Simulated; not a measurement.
{"series": "Core levels of the products of the adsorption of oxidants on bare Ge(100), with buckled dimers (p(2×2))", "what_changes": "the oxidant", "about": "These values are gathered from the members' own records, and the series may have further members that aren't given here. A pair of members is compared in the methods that have both. The methods disagree on it if two put it in opposite orders, each by more than any stated margin, and it's otherwise too close to tell if one is within that margin. Signs are counted likewise. A percentage is null where the mean size is within the margin. Agreement between methods doesn't show that they're right.", "quantities": [{"quantity": "O 1s binding energy from the clean face's vacuum level, in eV", "methods_and_checks": ["Plane-wave PAW DFT in VASP 6.6.1, as the difference of total energies with and without a core hole, corrected on a surface for the hole's periodic images. Each functional takes the same structure, which r²SCAN+rVV10 in our DFT code relaxed, mostly from a learned potential's proposal. Each element's binding energies are tied to one measured line, so the functionals' agreement on their size shows little, and it's their changes between members that test them. The runs have a frozen core, and on our test molecules r²SCAN's 2p shifts of Al, Si, P and S were on average 6 to 7% larger than all-electron PySCF's, by up to 0.6 eV, and some metals' were off by as large a share or more. A small shift whose initial- and final-state parts nearly cancel can be off by a larger one. A member with unlike atoms of an element gives the sort that its note names. Unless the quantity names an element, that atom can be of another element from one member to the next, as the one that binds comes first. Outside metals each face has its own zero, its vacuum level, so a change of binding energy between faces includes that of their potentials, and spectra wouldn't show it as it stands. Members can differ in their site and coverage, and their own records have the known errors."], "members": [{"member": "O2", "note": "1s of O, bonded to 3 Ge of the surface", "r²SCAN": 535.51, "HSE06": 535.41, "PBEsol": 535.59}, {"member": "O3", "note": "1s of O, bonded to 3 Ge of the surface", "r²SCAN": 535.75, "HSE06": 535.68, "PBEsol": 535.79}, {"member": "N2O", "note": "1s of O, bonded to 2 Ge of the surface", "r²SCAN": 534.76, "HSE06": 534.66, "PBEsol": 534.87}], "agreement": {"margin": 0.1, "all methods": {"on_each_member's_sign": {"agree": 3, "disagree": 0}, "on_each_pair's_order": {"agree": 3, "disagree": 0}}, "HSE06 against r²SCAN": {"on_each_member's_sign": {"agree": 3, "disagree": 0}, "on_each_pair's_order": {"agree": 3, "disagree": 0}, "mean_difference": -0.09, "mean_absolute_difference_as_percent_of_the_mean_size": 0.0, "mean_absolute_difference_in_changes_between_members_as_percent_of_their_mean_size": 3.0}, "PBEsol against r²SCAN": {"on_each_member's_sign": {"agree": 3, "disagree": 0}, "on_each_pair's_order": {"agree": 3, "disagree": 0}, "mean_difference": 0.0767, "mean_absolute_difference_as_percent_of_the_mean_size": 0.0, "mean_absolute_difference_in_changes_between_members_as_percent_of_their_mean_size": 7.1}}}, {"quantity": "shift from the substrate's own line, of a surface atom that the species has changed, in eV", "methods_and_checks": ["Plane-wave PAW DFT in VASP 6.6.1, as the difference of total energies with and without a core hole, corrected on a surface for the hole's periodic images. Each functional takes the same structure, which r²SCAN+rVV10 in our DFT code relaxed, mostly from a learned potential's proposal. Each element's binding energies are tied to one measured line, so the functionals' agreement on their size shows little, and it's their changes between members that test them. The runs have a frozen core, and on our test molecules r²SCAN's 2p shifts of Al, Si, P and S were on average 6 to 7% larger than all-electron PySCF's, by up to 0.6 eV, and some metals' were off by as large a share or more. A small shift whose initial- and final-state parts nearly cancel can be off by a larger one. A member with unlike atoms of an element gives the sort that its note names. Unless the quantity names an element, that atom can be of another element from one member to the next, as the one that binds comes first. Outside metals each face has its own zero, its vacuum level, so a change of binding energy between faces includes that of their potentials, and spectra wouldn't show it as it stands. Members can differ in their site and coverage, and their own records have the known errors."], "members": [{"member": "O2", "note": "3d5/2 of surface Ge bonded to 2 Ge, and to 2 O of the species", "r²SCAN": 0.79, "HSE06": 0.83, "PBEsol": 0.73}, {"member": "O3", "note": "3d5/2 of surface Ge bonded to 2 Ge, and to 2 O of the species", "r²SCAN": 0.8, "HSE06": 0.85, "PBEsol": 0.72}, {"member": "N2O", "note": "3d5/2 of surface Ge bonded to 2 Ge, and to O of the species; the mean of 1 at 0.06 and 1 at 0.66 in r²SCAN; its own record has a doubt. At least one line's energy was slow to settle, probably as electrons drifted into a level that the hole pulls down, so every functional's value may include some or all of that transfer.", "r²SCAN": 0.36, "HSE06": 0.44, "PBEsol": 0.34}], "agreement": {"margin": 0.1, "all methods": {"on_each_member's_sign": {"agree": 3, "disagree": 0}, "on_each_pair's_order": {"agree": 2, "disagree": 0, "too_close_to_tell": 1}}, "HSE06 against r²SCAN": {"on_each_member's_sign": {"agree": 3, "disagree": 0}, "on_each_pair's_order": {"agree": 2, "disagree": 0, "too_close_to_tell": 1}, "mean_difference": 0.0567, "mean_absolute_difference_as_percent_of_the_mean_size": 8.7, "mean_absolute_difference_in_changes_between_members_as_percent_of_their_mean_size": 9.1}, "PBEsol against r²SCAN": {"on_each_member's_sign": {"agree": 3, "disagree": 0}, "on_each_pair's_order": {"agree": 2, "disagree": 0, "too_close_to_tell": 1}, "mean_difference": -0.0533, "mean_absolute_difference_as_percent_of_the_mean_size": 8.2, "mean_absolute_difference_in_changes_between_members_as_percent_of_their_mean_size": 13.6}}}, {"quantity": "shift of the named atom's line from the free molecule's, in eV", "methods_and_checks": ["Plane-wave PAW DFT in VASP 6.6.1, as the difference of total energies with and without a core hole, corrected on a surface for the hole's periodic images. Each functional takes the same structure, which r²SCAN+rVV10 in our DFT code relaxed, mostly from a learned potential's proposal. Each element's binding energies are tied to one measured line, so the functionals' agreement on their size shows little, and it's their changes between members that test them. The runs have a frozen core, and on our test molecules r²SCAN's 2p shifts of Al, Si, P and S were on average 6 to 7% larger than all-electron PySCF's, by up to 0.6 eV, and some metals' were off by as large a share or more. A small shift whose initial- and final-state parts nearly cancel can be off by a larger one. A member with unlike atoms of an element gives the sort that its note names. Unless the quantity names an element, that atom can be of another element from one member to the next, as the one that binds comes first. Outside metals each face has its own zero, its vacuum level, so a change of binding energy between faces includes that of their potentials, and spectra wouldn't show it as it stands. Members can differ in their site and coverage, and their own records have the known errors."], "members": [{"member": "O3", "note": "1s of O, bonded to 3 Ge of the surface; counted from free O3's O bonded to O", "r²SCAN": -5.99, "HSE06": -6.08, "PBEsol": -5.98}, {"member": "N2O", "note": "1s of O, bonded to 2 Ge of the surface; counted from free N2O's O bonded to N", "r²SCAN": -7.05, "HSE06": -7.02, "PBEsol": -6.95}], "agreement": {"margin": 0.1, "all methods": {"on_each_member's_sign": {"agree": 2, "disagree": 0}, "on_each_pair's_order": {"agree": 1, "disagree": 0}}, "HSE06 against r²SCAN": {"on_each_member's_sign": {"agree": 2, "disagree": 0}, "on_each_pair's_order": {"agree": 1, "disagree": 0}, "mean_difference": -0.03, "mean_absolute_difference_as_percent_of_the_mean_size": 0.9, "mean_absolute_difference_in_changes_between_members_as_percent_of_their_mean_size": 11.3}, "PBEsol against r²SCAN": {"on_each_member's_sign": {"agree": 2, "disagree": 0}, "on_each_pair's_order": {"agree": 1, "disagree": 0}, "mean_difference": 0.055, "mean_absolute_difference_as_percent_of_the_mean_size": 0.8, "mean_absolute_difference_in_changes_between_members_as_percent_of_their_mean_size": 8.5}}}]}